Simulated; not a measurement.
{"formula": "Mn6FePt", "space_group": "P4/mmm", "property": "magnetocrystalline anisotropy and orbital moments", "method": {"name": "r²SCAN with spin–orbit coupling, in the projected form, by second variation, summed by tetrahedra, without the spins' canting", "program": "dft", "known_error": "On 20 ferromagnetic metals in our tests, given their measured structures and orders, it had the measured easy direction for 16 and the anisotropy constant within a factor of two for 10, but another order can reverse its sign. r²SCAN has no unique form for spins that can tilt. On 60 random magnets with small cells, in the DFT code but with smearing, older PAW data and coarser k-meshes, the spin–orbit part in its multicollinear form, which we trust less, differed from the projected form's by a median of 21%, and had the other sign for 6."}, "notes": ["The anisotropy field is 2K/M, the magnetic hardness is √(K/μ₀M²), and the bound on the energy product is for a coercivity as large as that field.", "With so heavy an element, second variation can be a third off a self-consistent result.", "The anisotropy is for 0 K, and includes the dipolar energy. We haven't tested the orbital moments against measurements.", "The remaining notes are on the crystal's structure and ground state.", "r²SCAN can give a metal moments that are too large, or that the real one lacks, and can choose the wrong order.", "r²SCAN's large moments on Mn made several metals' volumes over 5% too large in our tests."], "caution": "The crystal's structure or ground state is in some doubt; see the notes after the results.", "structure": {"cell": {"a": 3.744, "c": 8.001}, "sites": [["Mn", "1a", 0, 0, 0], ["Mn", "1b", 0, 0, 0.5], ["Mn", "4i", 0, 0.5, 0.2486], ["Fe", "1c", 0.5, 0.5, 0], ["Pt", "1d", 0.5, 0.5, 0.5]], "relaxed_in": "r²SCAN", "starting_structure": "a calculated one from the Alexandria database"}, "values": {"anisotropy_constant_MJ_per_m3": 1.06, "anisotropy_energy_meV_per_magnetic_atom": 0.11, "easy_axis": "c", "direction_is_clear_of_the_k_point_error": true, "anisotropy_field_T": 2.6, "magnetic_hardness_parameter": 1.13, "bound_on_the_energy_product_kJ_per_m3": 209, "spin_magnetisation_T": 1.03, "orbital_moments_μB": {"spins along c": {"Mn1": 0.006, "Mn2": 0.01, "Mn3": 0.013, "Fe": 0.047, "Pt": 0.022}, "spins along a": {"Mn1": 0.008, "Mn2": 0.015, "Mn3": 0.016, "Fe": 0.042, "Pt": 0.025}}}, "ground_state": {"method": "r²SCAN", "program": "dft", "energy_above_hull_meV_per_atom": null, "magnetic_order": "ferrimagnetic", "kind_of_order_is_decided_in_this_method": false}, "notes_on_the_results": {"notes": ["In the calculated order, spins are opposed in all of the Mn3–Mn3 pairs at 2.65 Å and in half of the Fe–Mn3 pairs at 2.73 Å. An element's sites are numbered as they come in the structure. The real crystal's pattern can be another.", "Spin–orbit coupling is added to the collinear state by second variation. In r²SCAN the spin moments within atomic spheres are Mn1 3.55; Mn2 3.79; Mn3 3.66 and −3.76; Fe 2.66; Pt 0.13 μB. The magnetic atoms are taken to be those of Mn1, Mn2, Mn3 and Fe.", "The easy axis is c. Spins at right angles to it, along a, cost 0.106 meV per magnetic atom more, so K = 1.06 MJ/m³, to within about 0.06 from the k-points and how they are summed.", "In meV per magnetic atom, the energy along a less that along c is made of +0.089 from spin–orbit coupling in second variation with smearing, +0.001 from removing the smearing and +0.017 from the dipolar fields between the atoms (without a sample's shape). Half the change in each element's spin–orbit energy is Mn +0.019, Fe +0.057, Pt +0.012. That splits what two elements cause together equally between them, and would add up to the first part if second order were exact.", "Orbital moments are means over a site's atoms, projected on orthogonalised (Löwdin) atomic orbitals, in second variation, and positive where parallel to the atom's spin.", "The dipolar part is summed over the spin density of the run without spin–orbit coupling. It leaves out each atom's field on itself, taking an atom to be all the points that lie nearest to it. With touching spheres as the atoms, it would be +0.018 meV per magnetic atom, in place of +0.017.", "In its projected form, r²SCAN sees the spin density only along the direction that is being tested, so a tilt of the spins away from that direction has no exchange field. Symmetry lets the spins cant when they lie along some of these directions. The projected form leaves out the energy of that canting, which can exceed the whole anisotropy, and reverse its sign.", "The finest k-mesh has 11,664 points. The directions' energies are summed on it by tetrahedra, which have no smearing but converge more slowly with the k-mesh. The density, the spin and orbital moments and the elements' shares have a Gaussian smearing of 0.1 eV. The PAW data and the cutoff, of 627 eV, are the defaults of the DFT code.", "The remaining notes are on the crystal's structure and ground state.", "The magnetic order is undecided, since the lowest states are too close to rank with confidence.", "A non-collinear magnetic order, of which none was calculated, is likely to be lower.", "The energy above the hull isn't given."]}, "run_times": {"this_property": ["r²SCAN single point (8 atoms, 432 k-points, spin-polarised): 42 s on 4 vCPUs (Intel Xeon).", "NumPy and SciPy, dipolar sum over the spin density: 5 s on 4 vCPUs (Intel Xeon).", "r²SCAN single point with force-theorem magnetic anisotropy, continued from the converged state, 2 runs (8 atoms, 432 k-points, spin-polarised): 5.9 min (3,456-point k-mesh for the non-self-consistent bands) and 13 min (11,664-point k-mesh for the non-self-consistent bands) on 4 vCPUs (Intel Xeon).", "Together these used 77 vCPU-minutes."]}}